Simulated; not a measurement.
{"title": "Selective deposition: binding and first reactions of HCOOH [formic acid] on amorphous SiO₂ with 4.1 OH per nm²", "notation": "A star marks what is bound to the surface.", "series": [{"series": "Selective deposition: HCOOH [formic acid] on each surface", "what_changes": "the surface"}, {"series": "Selective deposition: each inhibitor on amorphous SiO₂ with 4.1 OH per nm²", "what_changes": "the inhibitor"}], "method": {"slab": "The slab was cut from a glass that the learned potential PET-MAD-S 1.6 quenched from the melt, and that r²SCAN+rVV10 relaxed to zero stress. Its lower part is held, and the cut bonds there are capped with H or OH. That potential chose which silanols to condense, and annealed the top, and r²SCAN+rVV10 then chose among several forms. For this record DFT relaxed all but the 34 held atoms of the slab's 101 (Si₂₉H₁₂O₆₀), in a periodic cell of 12.05 by 12.04 Å at 91° (1.45 nm²) that is 27.5 Å high.", "dft": "Plane-wave PAW DFT, with a cutoff of 540 eV (around which the plane waves fade out), the Γ point alone, Gaussian smearing of 0.01 eV and a dipole correction. Each gas is one molecule in a box, at the same cutoff. Structures were converged on r²SCAN+rVV10's own forces, to 0.03 eV/Å unless a doubt says otherwise, by our optimiser, in which a learned potential only chooses the next point. Each energy is then a single point with a search for lower electronic states, magnetic ones included. The values in HSE06-D3(BJ), optB88-vdW, rev-vdW-DF2 and ωB97M-V are such single points on r²SCAN+rVV10's structures, and not those methods' own minima or saddles.", "search_for_poses": "Poses of the whole molecule were proposed by the learned potential PET-MAD-S 1.6.0 and another learned potential, from 208 starts and by brief heating. DFT relaxed 6 of the lowest. The bound state is the lowest that stayed whole, of those and of the reactions' own starts, and a lower one may exist.", "search_for_reactions": "The sorts of reaction were chosen by rule, from the molecule's groups and the face's sites. Each was searched with the potential PET-MAD (PET-MAD-S 1.6, learned from r²SCAN without spin), with D3(BJ) added, from many docked starts at a few sites of each kind and from the lowest poses, by climbing from half-made bonds and by driving them. A second search with a learned potential proposed further paths. DFT followed the likeliest paths of the likeliest sorts, going by their tops and by how firmly their products are held. A product is its own path's, and a lower one may lie at another site. A saddle has a negative curvature in DFT, and was followed down on both sides. No barrier was searched for between the gas, the bound state and a path's own start. A lower path, or another reaction altogether, may exist.", "warnings": "The optimiser's points go through the program's interface for dynamics, which can warn of a trajectory's energy whenever the search jumps to an unrelated structure. A real change of electronic state at a given structure shows against its single point, and is then listed as a doubt.", "states": "All of these are r²SCAN+rVV10's, unless a key names another method. An atom's number is its place in the cell, and a bonded neighbour is any atom within about 1.3 times the sum of the covalent radii, which at a saddle can be a mere contact. Energies count from the surface before the step, with any arriving gas far away. An imaginary wavenumber is from DFT's curvature along a direction that the optimiser's model gave, so its size is a lower limit. A slab's gap and edges are those of the whole thin slab at its k-points, surface states and underside included, so they aren't the material's own. Where a molecule has no bound empty level, its LUMO is a state of its box. The dipole is the whole cell's, and is positive where its positive end is on top. Positions are those of the molecule and the atoms that hold it, with the vacuum along +z."}, "known_errors": ["This method's transition states missed our check against measurements: r²SCAN+rVV10 put 18 of 19, mostly of small molecules on silicon and metals, lower against the gas than experiments do, and was off by 0.38 eV on average (76% of their mean size, or 3.7 decades in a rate at 250 °C), and rev-vdW-DF2 by 0.30 eV (59%). A second check judged r²SCAN+rVV10's mean errors by pass marks that we fixed beforehand. Its measurements are mostly of small molecules, and its desorptions mostly of weakly bound ones, near 200 K. The 55 free-energy barriers to desorption from metals were 22% off, mostly too high, which passes, but is no better than guessing one value for all (rev-vdW-DF2 was 30% off, mostly too low, and misses). Without Au and Ag r²SCAN+rVV10's error is 32%, which would miss. The 31 on bare oxides and graphite were 18% off, which passes (rev-vdW-DF2 was 29% off, and misses). The 20 prefactors of desorption were 1.5 decades off, mostly too high, which only just passes, but is no better than guessing one value for all. The 16 free-energy barriers to a first reaction on metals were 26% off, mostly too low, which misses (rev-vdW-DF2 was 26% off, mostly too low, and misses). The 14 free-energy barriers to a layer's decomposition on metals were 51% off, mostly too high, which misses, and is no better than guessing one value for all (rev-vdW-DF2 was 50% off, and misses). The worst was four times too high, in a perfect layer that left its fragments no free site, and 3 more layers gave no value. The 10 chances that a precursor reacts at a collision were 4.2 decades off, too high in 8, which misses, and is no better than guessing one value for all (rev-vdW-DF2 was 4.0 decades off, too high in 8, and misses). About half of those references are our estimates from the dose that saturates a face, whereas the calculation is for its best site. The 12 chances that H₂ or CH₄ reacts at a collision with a metal were 1.6 decades off, too high in 12, which passes (rev-vdW-DF2 was 1.0 decades off, too high in 10, and passes). The 43 full layers' densities were 27% off, which misses. On metals the outcome was right for 42 of 43 molecules that react on heating, and 18 of 27 that leave whole, which misses. Another 5 of its slowest cases hadn't ended. No rate was checked for a precursor of Mo, Ru or Hf, on a native oxide, or for any precursor on a layer.", "In r²SCAN+rVV10, 39 bound states moved by 0.02 eV on average (1% of the binding), and by 0.2 eV at most. The tops of 34 fastest reactions moved by 0.11 eV (11% of the barrier): four were lower by 0.1 to 0.5 eV, and three were higher, the worst by 0.8 and 1.2 eV. Once a slower reaction's top fell by 0.5 eV, which made it the fastest. Both searches share their potentials and their rules for sites, so they can miss the same path.", "Outside the rates, energies are electronic ones, extrapolated to no smearing, with no zero-point, thermal or entropy terms and no spin–orbit coupling. They hold for this slab and coverage, and the slab's size wasn't varied for this case.", "The face is one ideal slab, without steps, defects or impurities other than any that its description names, and it carries one such molecule in each cell.", "These are calculated steps on ideal slabs, and no forecast of whether or where a film grows, even where the methods agree. A rule that we built on such steps called 22 of 50 published cases of selective deposition rightly (44%), where always saying “no selectivity” gets 25.", "The SiO₂ slab isn't in its lowest form. The values here count from the slab as it was prepared, unless they say otherwise."], "doubts": ["This is one patch of 1.5 nm² of one glass, whose sites differ from each other and from other patches'. It has strained small rings, and hollows about 5 Å deep."], "binding": {"value": {"quantity": "adsorption energy, which is negative where it binds. With its sign turned it's the barrier to desorption, if none lies in the way of adsorption", "eV": {"r²SCAN+rVV10": -0.91, "HSE06-D3(BJ)": -0.9, "optB88-vdW": -0.94, "rev-vdW-DF2": -0.85, "ωB97M-V": -0.86}, "agreement": "The slab's 5 methods with dispersion agree on the sign, and span 0.09 eV, or 10% of r²SCAN+rVV10's value."}, "relaxed_poses_above_the_lowest_in_r²SCAN+rVV10_eV": "0.00, 0.00, 0.03, 0.16, 0.16, 0.32. These are the relaxations' own energies, before any search for a lower magnetic state.", "held_by": "2 hydrogen bonds between its O and the face's H and 1 hydrogen bond between its H and the face's O", "shortest_distances_Å": {"its O to the face's H": 1.73, "its H to the face's O": 1.77}, "states": {"the surface alone": {"bonded_neighbours_Å": {"O92": "H93 0.96, Si71 1.62", "H101": "O100 0.96"}, "bader_charges_e": {"O92": -1.44, "H101": 0.62}, "gap_eV": {"r²SCAN+rVV10": 6.22, "HSE06-D3(BJ)": 7.34}, "band_edges_from_the_vacuum_eV": {"r²SCAN+rVV10": {"highest_filled": -8.15, "lowest_empty": -1.93}, "HSE06-D3(BJ)": {"highest_filled": -9.09, "lowest_empty": -1.75}}, "dipole_e_Å": -0.49}, "the free molecule": {"bonded_neighbours_Å": {"O102": "H105 0.97, C103 1.34", "O104": "C103 1.20", "H105": "O102 0.97"}, "bader_charges_e": {"O102": -1.15, "O104": -1.21, "H105": 0.59}, "homo_lumo_gap_eV": {"r²SCAN+rVV10": 6.06, "HSE06-D3(BJ)": 7.47}}, "the bound molecule": {"bonded_neighbours_Å": {"O92": "H93 0.97, Si71 1.63", "H101": "O100 0.98", "O102": "H105 0.99, C103 1.31", "O104": "C103 1.22", "H105": "O102 0.99"}, "bader_charges_e": {"O92": -1.44, "H101": 0.67, "O102": -1.19, "O104": -1.25, "H105": 0.64, "sum over the atoms from the gas": 0.01}, "gap_eV": {"r²SCAN+rVV10": 6.05, "HSE06-D3(BJ)": 7.42}, "dipole_e_Å": -0.66}}, "vibrations": {"method": "r²SCAN+rVV10, harmonic, with imaginary wavenumbers written as negative", "moving_atoms": "CH4O3", "zero_point_energy_less_the_reactants_eV": 0.09, "wavenumbers_per_cm": [3665, 3373, 3269, 3074, 1719, 1447, 1391, 1240, 1068, 1032, 1006, 893, 725, 707, 654, 539, 300, 220, 195, 145, 108, 90, 67, 52]}, "positions_Å": "Si71 10.30 0.67 14.45; O92 11.26 0.79 15.77; H93 11.30 1.68 16.15; O100 11.10 5.35 15.86; H101 11.81 4.67 15.92; O102 13.89 1.37 15.46; C103 13.73 2.66 15.62; O104 12.68 3.19 15.97; H105 13.01 0.93 15.61; H106 14.64 3.22 15.41"}, "reactions": [{"sort": "condensation of its O–H with the face's O–H group", "equation": "OH* + HCOOH → O₂CH* + H₂O", "reacting_bonds": {"where_the_path's_search_began": "in place of an OH bonded to one Si, with the molecule's hydrogen going straight to the OH", "bonds_to_form": ["H105–O92", "Si71–O102"], "bonds_to_break": ["O102–H105", "Si71–O92"]}, "outcome": "Two saddles were found on the path. The product has a lower form, which DFT relaxed from another start, and the way to it wasn't calculated.", "doubts": ["Some of these results are doubtful; see the notes after them."], "values": [{"quantity": "barrier, from the bound molecule to the highest saddle", "eV": {"r²SCAN+rVV10": 0.93, "HSE06-D3(BJ)": 0.99, "optB88-vdW": 0.98, "rev-vdW-DF2": 0.94, "ωB97M-V": 0.92}, "agreement": "The slab's 5 methods with dispersion span 0.07 eV, or 8% of r²SCAN+rVV10's value."}, {"quantity": "energy of the highest saddle, from the reactants apart", "eV": {"r²SCAN+rVV10": 0.02, "HSE06-D3(BJ)": 0.09, "optB88-vdW": 0.04, "rev-vdW-DF2": 0.1, "ωB97M-V": 0.06}, "agreement": "The slab's 5 methods with dispersion agree on the sign, and span 0.08 eV."}, {"quantity": "reaction energy with all the products on the surface, from the reactants apart", "eV": {"r²SCAN+rVV10": -0.47, "HSE06-D3(BJ)": -0.45, "optB88-vdW": -0.5, "rev-vdW-DF2": -0.4, "ωB97M-V": -0.41}, "agreement": "The slab's 5 methods with dispersion agree on the sign, and span 0.10 eV, or 21% of r²SCAN+rVV10's value."}, {"quantity": "reaction energy with the by-product in the gas, from the reactants apart", "eV": {"r²SCAN+rVV10": 0.1, "HSE06-D3(BJ)": 0.09, "optB88-vdW": 0.08, "rev-vdW-DF2": 0.12, "ωB97M-V": 0.07}, "agreement": "The slab's 5 methods with dispersion agree on the sign, and span 0.05 eV, or 50% of r²SCAN+rVV10's value."}, {"quantity": "the same, with the product in its settled form", "eV": {"r²SCAN+rVV10": -0.04, "HSE06-D3(BJ)": -0.06, "optB88-vdW": -0.08, "rev-vdW-DF2": -0.03, "ωB97M-V": -0.05}, "agreement": "The slab's 5 methods with dispersion agree on the sign, and span 0.05 eV, about a value near zero."}, {"quantity": "desorption energy of the by-product, which includes the surface's relaxation afterwards, with no barrier searched for", "eV": {"r²SCAN+rVV10": 0.57, "HSE06-D3(BJ)": 0.54, "optB88-vdW": 0.57, "rev-vdW-DF2": 0.52, "ωB97M-V": 0.49}, "agreement": "The slab's 5 methods with dispersion agree on the sign, and span 0.08 eV, or 14% of r²SCAN+rVV10's value."}], "notes": ["Where two minima follow each other on the path, the saddle between them wasn't located. They can differ in conformation or in bonding."], "states": [{"state": "the path's start", "is": "a minimum", "energy_eV": -0.64, "lengths_Å": {"H105–O92": 1.72, "Si71–O102": 3.94, "O102–H105": 1.0, "Si71–O92": 1.63}, "bonded_neighbours_Å": {"Si71": "O78 1.61, O65 1.61, O92 1.63, O66 1.64", "O92": "H93 0.97, Si71 1.63", "O102": "H105 1.00, C103 1.34", "H105": "O102 1.00"}, "bader_charges_e": {"Si71": 3.35, "O92": -1.47, "O102": -1.2, "H105": 0.65, "sum over the atoms from the gas": 0.01}, "gap_eV": {"r²SCAN+rVV10": 6.03, "HSE06-D3(BJ)": 7.21}, "dipole_e_Å": -0.56}, {"state": "saddle 1", "is": "a saddle", "energy_eV": -0.27, "lengths_Å": {"H105–O92": 1.21, "Si71–O102": 3.62, "O102–H105": 1.22, "Si71–O92": 1.63}, "angles_deg": {"O102–H105–O92": 154, "Si71–O92–H105": 120, "H105–O102–Si71": 16, "O92–Si71–O102": 31}, "imaginary_wavenumber_per_cm": 1362, "bonded_neighbours_Å": {"Si71": "O78 1.61, O65 1.61, O92 1.63, O66 1.64", "O92": "H93 1.18, H105 1.21, Si71 1.63", "O102": "H105 1.22, C103 1.28", "H105": "O92 1.21, O102 1.22"}, "bader_charges_e": {"Si71": 3.35, "O92": -1.47, "O102": -1.22, "H105": 0.64}, "gap_eV": {"r²SCAN+rVV10": 5.94, "HSE06-D3(BJ)": 7.35}, "dipole_e_Å": -0.46, "other_bonds_since_the_reactants": "H93–O104 formed, and O92–H93 parted"}, {"state": "intermediate 1", "is": "a minimum", "energy_eV": -0.75, "lengths_Å": {"H105–O92": 0.98, "Si71–O102": 3.93, "O102–H105": 1.79, "Si71–O92": 1.63}, "bonded_neighbours_Å": {"Si71": "O78 1.61, O65 1.61, O92 1.63, O66 1.64", "O92": "H105 0.98, Si71 1.63", "O102": "C103 1.22", "H105": "O92 0.98"}, "bader_charges_e": {"Si71": 3.35, "O92": -1.48, "O102": -1.24, "H105": 0.64}, "gap_eV": {"r²SCAN+rVV10": 5.82, "HSE06-D3(BJ)": 7.23}, "dipole_e_Å": -0.31, "other_bonds_since_the_reactants": "H93–O104 formed, and O92–H93 parted"}, {"state": "intermediate 2", "is": "a minimum", "energy_eV": 0.01, "lengths_Å": {"H105–O92": 0.96, "Si71–O102": 1.72, "O102–H105": 3.05, "Si71–O92": 1.99}}, {"state": "saddle 2", "is": "a saddle", "energy_eV": 0.02, "lengths_Å": {"H105–O92": 0.96, "Si71–O102": 1.71, "O102–H105": 2.95, "Si71–O92": 2.04}, "angles_deg": {"O102–H105–O92": 59, "Si71–O92–H105": 113, "H105–O102–Si71": 60, "O92–Si71–O102": 87}, "imaginary_wavenumber_per_cm": 78, "bonded_neighbours_Å": {"Si71": "O78 1.62, O65 1.65, O66 1.67, O102 1.71, O92 2.04", "O92": "H105 0.96, H93 1.00, Si71 2.04", "O102": "C103 1.32, Si71 1.71", "H105": "O92 0.96"}, "bader_charges_e": {"Si71": 3.36, "O92": -1.26, "O102": -1.41, "H105": 0.61}, "gap_eV": {"r²SCAN+rVV10": 5.75, "HSE06-D3(BJ)": 7.05}, "dipole_e_Å": -0.42}, {"state": "the path's end", "is": "a minimum", "energy_eV": -0.47, "lengths_Å": {"H105–O92": 0.97, "Si71–O102": 1.67, "O102–H105": 4.58, "Si71–O92": 3.72}, "bonded_neighbours_Å": {"Si71": "O78 1.59, O65 1.61, O66 1.62, O102 1.67", "O92": "H105 0.97, H93 0.97", "O102": "C103 1.33, Si71 1.67", "H105": "O92 0.97"}, "bader_charges_e": {"Si71": 3.35, "O92": -1.21, "O102": -1.42, "H105": 0.6}, "gap_eV": {"r²SCAN+rVV10": 5.84, "HSE06-D3(BJ)": 7.24}, "dipole_e_Å": -0.55}, {"state": "the surface after the step", "is": "a minimum", "lengths_Å": {"Si71–O102": 1.68}, "bonded_neighbours_Å": {"Si71": "O78 1.60, O65 1.61, O66 1.62, O102 1.68", "O102": "C103 1.34, Si71 1.68"}, "bader_charges_e": {"Si71": 3.35, "O102": -1.4}, "gap_eV": {"r²SCAN+rVV10": 5.96, "HSE06-D3(BJ)": 7.25}, "band_edges_from_the_vacuum_eV": {"r²SCAN+rVV10": {"highest_filled": -7.9, "lowest_empty": -1.95}, "HSE06-D3(BJ)": {"highest_filled": -8.84, "lowest_empty": -1.59}}, "dipole_e_Å": -0.39}, {"state": "the leaving gas", "is": "a molecule of H₂O", "lengths_Å": {"H105–O92": 0.96}, "bonded_neighbours_Å": {"O92": "H105 0.96, H93 0.96", "H105": "O92 0.96"}, "bader_charges_e": {"O92": -1.14, "H105": 0.57}, "homo_lumo_gap_eV": {"r²SCAN+rVV10": 7.22, "HSE06-D3(BJ)": 7.97}}, {"state": "the settled product", "bonded_neighbours_Å": {"Si71": "O78 1.60, O65 1.60, O66 1.63, O102 1.67", "O102": "C103 1.33, Si71 1.67"}, "bader_charges_e": {"Si71": 3.35, "O102": -1.42}, "gap_eV": {"r²SCAN+rVV10": 5.91, "HSE06-D3(BJ)": 7.34}, "dipole_e_Å": -0.59}], "positions_Å": {"saddle 2": "O65 10.71 1.67 13.42; O66 10.60 -0.83 13.90; Si71 10.25 0.64 14.63; O78 8.82 1.33 14.94; O92 9.68 -0.62 16.13; H93 9.85 -0.12 16.97; O102 11.52 1.15 15.65; C103 11.62 1.30 16.96; O104 10.79 0.97 17.79; H105 10.19 -1.44 16.15; H106 12.57 1.76 17.24", "the surface after the step": "O65 10.75 1.79 13.43; O66 10.55 -0.85 13.81; Si71 10.20 0.63 14.39; O78 8.67 0.96 14.71; O102 11.04 0.75 15.84; C103 10.64 -0.08 16.82; O104 9.74 -0.86 16.71; H106 11.24 0.05 17.73"}, "notes_on_the_results": {"doubts": ["Its top has no imaginary vibration among the atoms that were moved, so it's very flat, or needs more of the face to move.", "Intermediate 2 lies 0.76 eV above intermediate 1. No path up to it was converged, so a higher saddle may lie there.", "By intermediate 1, H93–O104 formed, and O92–H93 parted too. The energies include that."]}}, {"sort": "scission of its O–H bond", "equation": "HCOOH → O₂CH* + H*, by O–H scission, opening one of the face's Si–O bonds", "reacting_bonds": {"where_the_path's_search_began": "with the molecule's H brought to an O atom bonded to two Si, and its O to a Si atom bonded to four O, across the bond between those", "bonds_to_form": ["H105–O66", "O104–Si71"], "bonds_to_break": ["O102–H105", "O66–Si71"]}, "outcome": "One saddle was found on the path. Another proposed path has a saddle 0.11 eV lower in r²SCAN+rVV10, but was passed over, as its product was poorer or its other stages higher or not found. The product has a lower form, which a learned potential found and DFT relaxed, and the way to it wasn't calculated. The reaction energy is that form's.", "values": [{"quantity": "barrier, from the bound molecule to the highest saddle", "eV": {"r²SCAN+rVV10": 1.19, "HSE06-D3(BJ)": 1.29, "optB88-vdW": 1.18, "rev-vdW-DF2": 1.16, "ωB97M-V": 1.24}, "agreement": "The slab's 5 methods with dispersion span 0.13 eV, or 11% of r²SCAN+rVV10's value."}, {"quantity": "energy of the highest saddle, from the reactants apart", "eV": {"r²SCAN+rVV10": 0.28, "HSE06-D3(BJ)": 0.39, "optB88-vdW": 0.24, "rev-vdW-DF2": 0.32, "ωB97M-V": 0.38}, "agreement": "The slab's 5 methods with dispersion agree on the sign, and span 0.15 eV, or 54% of r²SCAN+rVV10's value."}, {"quantity": "reaction energy with all the products on the surface, from the reactants apart", "eV": {"r²SCAN+rVV10": -1.07, "HSE06-D3(BJ)": -1.05, "optB88-vdW": -1.08, "rev-vdW-DF2": -0.97, "ωB97M-V": -1.06}, "agreement": "The slab's 5 methods with dispersion agree on the sign, and span 0.11 eV, or 10% of r²SCAN+rVV10's value."}], "states": [{"state": "the saddle", "is": "a saddle", "energy_eV": 0.28, "lengths_Å": {"H105–O66": 1.05, "O104–Si71": 1.77, "O102–H105": 1.43, "O66–Si71": 2.14}, "angles_deg": {"O102–H105–O66": 163, "Si71–O66–H105": 105, "O66–Si71–O104": 81}, "imaginary_wavenumber_per_cm": 118, "bonded_neighbours_Å": {"O66": "H105 1.05, Si57 1.66, Si71 2.14", "Si71": "O65 1.63, O78 1.63, O92 1.65, O104 1.77, O66 2.14", "O102": "C103 1.23", "O104": "C103 1.29, Si71 1.77", "H105": "O66 1.05"}, "bader_charges_e": {"O66": -1.53, "Si71": 3.33, "O102": -1.22, "O104": -1.4, "H105": 0.65, "sum over the atoms from the gas": -0.14}, "gap_eV": {"r²SCAN+rVV10": 5.94, "HSE06-D3(BJ)": 7.07}, "dipole_e_Å": -0.24}, {"state": "the settled product", "bonded_neighbours_Å": {"O66": "H105 0.97, Si57 1.61", "Si71": "O78 1.59, O65 1.60, O92 1.63, O104 1.67", "O102": "C103 1.20", "O104": "C103 1.34, Si71 1.67", "H105": "O66 0.97"}, "bader_charges_e": {"O66": -1.48, "Si71": 3.35, "O102": -1.21, "O104": -1.41, "H105": 0.65}, "gap_eV": {"r²SCAN+rVV10": 5.97, "HSE06-D3(BJ)": 7.37}, "dipole_e_Å": -0.56}]}], "rates": {"about": "Rates are by transition-state theory, from each named method's energies on r²SCAN+rVV10's structures, with a value for each temperature. The spread is the range of the methods' logarithms. rev-vdW-DF2 and optB88-vdW are close kin, so their agreement shows little. Gases are ideal, with their translation, rigid rotation, symmetry number and spin. Calculated vibrations are r²SCAN+rVV10's harmonic ones, of the whole molecule and of the surface's light atoms that it engages. A small imaginary one counts as real, and any under 50 cm⁻¹ is raised to that. Estimated vibrations come from a rule of ours, which turns a gas's rigid motions into soft vibrations and is fitted to calculated ones, so their prefactors are only typical ones. On 919 calculated states, most of them outside that fit, it misses the free energy's thermal part by 12% on average (about 13-fold in a rate at 280 °C), and by far more with bulky ligands, so it's shifted to match a like calculated state where there is one. Every site is taken to cover 0.2 nm², to match the calculated one, to ignore its neighbours and to trap each molecule that strikes it while it's empty. Desorption follows from that by detailed balance. “At once” marks a constant over kT/h, about 10¹³ s⁻¹, where this theory fails and no spread is given. A reaction's rate is how fast an unreacted site is converted for good, if that were its only reaction. A product can fall back until its by-product leaves, or until a further step uses it up, which is assumed to take a second. Only the time that a site spends unreacted is counted, so a rate can exceed that step's. The rate includes the wait for a molecule, so it can't exceed the collisions, and methods that all reach that limit may still differ on the barrier. Tunnelling, other conformers and a weakly bound molecule's free gliding are left out, so the spread isn't the whole error. These are single steps on an ideal face, and not rates of growth.", "celsius": [150, 250, 350, 450], "gas_pressure_Pa": 10, "log10_collisions_with_a_site_per_second": [4.6, 4.5, 4.5, 4.5], "the_whole_molecule": {"vibrations": "calculated", "entropy_of_adsorption_J_per_mol_K_at_250_C_and_1_bar": -172, "desorption": {"log10_prefactor_per_second_at_250_C": 17.3, "arrhenius_activation_energy_eV_at_250_C": {"r²SCAN+rVV10": 0.81, "rev-vdW-DF2": 0.74, "optB88-vdW": 0.83, "HSE06-D3(BJ)": 0.79, "ωB97M-V": 0.75}, "log10_rate_constant_per_second": {"r²SCAN+rVV10": [7.7, 9.5, 10.8, 11.6], "rev-vdW-DF2": [8.5, 10.2, 11.3, 12.1], "optB88-vdW": [7.4, 9.3, 10.6, 11.5], "HSE06-D3(BJ)": [7.8, 9.7, 10.9, 11.7], "ωB97M-V": [8.3, 10.0, 11.2, 12.0], "spread": [1.1, 0.9, 0.7, 0.6]}}, "log10_share_of_sites_taken_if_it_did_not_react": {"r²SCAN+rVV10": [-3.1, -5.0, -6.3, -7.2], "rev-vdW-DF2": [-3.9, -5.7, -6.8, -7.7], "optB88-vdW": [-2.8, -4.8, -6.1, -7.0], "HSE06-D3(BJ)": [-3.3, -5.1, -6.4, -7.3], "ωB97M-V": [-3.7, -5.5, -6.7, -7.6], "spread": [1.1, 0.9, 0.7, 0.7]}}, "reactions": [{"equation": "OH* + HCOOH → O₂CH* + H₂O", "vibrations": "calculated and estimated", "over_its_transition_state_from_the_bound_molecule": {"log10_prefactor_per_second_at_250_C": 11.9, "arrhenius_activation_energy_eV_at_250_C": {"r²SCAN+rVV10": 0.89, "rev-vdW-DF2": 0.9, "optB88-vdW": 0.93, "HSE06-D3(BJ)": 0.95, "ωB97M-V": 0.88}, "log10_rate_constant_per_second": {"r²SCAN+rVV10": [1.3, 3.3, 4.7, 5.7], "rev-vdW-DF2": [1.2, 3.2, 4.6, 5.6], "optB88-vdW": [0.8, 2.9, 4.4, 5.4], "HSE06-D3(BJ)": [0.7, 2.8, 4.3, 5.3], "ωB97M-V": [1.5, 3.4, 4.8, 5.8], "spread": [0.8, 0.6, 0.5, 0.5]}}, "log10_reverse_rate_constant_per_second": {"r²SCAN+rVV10": [5.9, 7.0, 7.7, 8.2], "rev-vdW-DF2": [5.7, 6.8, 7.6, 8.1], "optB88-vdW": [5.4, 6.5, 7.3, 7.9], "HSE06-D3(BJ)": [5.4, 6.5, 7.3, 7.9], "ωB97M-V": [6.1, 7.1, 7.8, 8.3], "spread": [0.7, 0.6, 0.5, 0.4]}, "desorption_of_its_by_product": {"log10_prefactor_per_second_at_250_C": 15.7, "arrhenius_activation_energy_eV_at_250_C": {"r²SCAN+rVV10": 0.48, "rev-vdW-DF2": 0.43, "optB88-vdW": 0.48, "HSE06-D3(BJ)": 0.44, "ωB97M-V": 0.39}, "log10_rate_constant_per_second": {"r²SCAN+rVV10": [10.0, 11.1, 11.8, 12.4], "rev-vdW-DF2": [10.6, 11.6, 12.3, 12.7], "optB88-vdW": [10.0, 11.1, 11.8, 12.3], "HSE06-D3(BJ)": [10.4, 11.4, 12.1, 12.6], "ωB97M-V": [11.0, 11.9, 12.5, 13.0], "spread": [1.0, 0.8, 0.7, 0.7]}}, "log10_chance_that_a_colliding_molecule_reacts_before_it_leaves": {"r²SCAN+rVV10": [-6.3, -6.2, -6.0, -5.9], "rev-vdW-DF2": [-7.3, -7.0, -6.7, -6.5], "optB88-vdW": [-6.6, -6.4, -6.2, -6.0], "HSE06-D3(BJ)": [-7.2, -6.9, -6.6, -6.4], "ωB97M-V": [-6.9, -6.6, -6.4, -6.2], "spread": [1.0, 0.8, 0.7, 0.6]}, "log10_rate_per_site_per_second_if_it_were_the_only_reaction": {"r²SCAN+rVV10": [-1.8, -1.7, -1.5, -1.5], "rev-vdW-DF2": [-2.7, -2.4, -2.2, -2.0], "optB88-vdW": [-2.0, -1.8, -1.7, -1.6], "HSE06-D3(BJ)": [-2.6, -2.3, -2.1, -1.9], "ωB97M-V": [-2.3, -2.1, -1.9, -1.8], "spread": [0.9, 0.7, 0.7, 0.5]}}, {"equation": "HCOOH → O₂CH* + H*, by O–H scission, opening one of the face's Si–O bonds", "note": "By r²SCAN+rVV10 at 350 °C its product mostly falls back, so its rate rests on the assumed further step, and would be higher if that is quicker.", "vibrations": "calculated and estimated", "over_its_transition_state_from_the_bound_molecule": {"log10_prefactor_per_second_at_250_C": 11.9, "log10_rate_constant_per_second": {"r²SCAN+rVV10": [-1.8, 0.8, 2.6, 3.9], "rev-vdW-DF2": [-1.4, 1.1, 2.9, 4.1], "optB88-vdW": [-1.6, 1.0, 2.7, 4.0], "HSE06-D3(BJ)": [-3.0, -0.1, 1.8, 3.2], "ωB97M-V": [-2.4, 0.3, 2.2, 3.5], "spread": [1.6, 1.2, 1.1, 0.9]}}, "log10_rate_per_site_per_second_if_it_were_the_only_reaction": {"r²SCAN+rVV10": [-4.9, -4.5, -5.9, -7.1], "rev-vdW-DF2": [-5.4, -5.3, -6.7, -7.8], "optB88-vdW": [-4.4, -4.3, -5.9, -7.1], "HSE06-D3(BJ)": [-6.3, -5.3, -6.1, -7.3], "ωB97M-V": [-6.1, -5.2, -6.0, -7.2], "spread": [1.9, 1.0, 0.8, 0.7]}}]}, "run_times": ["placing of the adsorbate's starts, by geometry alone: 4 s on 4 vCPUs (Intel Xeon).", "relaxations with a learned potential, and not DFT, 2 runs (106 atoms): 1 to 30 s each on one shared H100.", "anneals by molecular dynamics, and relaxations with a learned potential, and not DFT, 3 runs (103 to 106 atoms): 25 to 81 s each on one shared H100.", "search for poses with the learned potential PET-MAD-S 1.6.0 and D3 (106 atoms): 1,008 s on 16 vCPUs (AMD EPYC).", "r²SCAN+rVV10 relaxation, with the learned potential PET-MAD choosing the steps, 13 runs (101 to 106 atoms): 38 to 196 s each on 16 vCPUs (AMD EPYC, Intel Xeon).", "r²SCAN+rVV10 single point, with a search for lower electronic states, 17 runs (101 to 106 atoms): 36 to 234 s each on 16 vCPUs (AMD EPYC, Intel Xeon).", "r²SCAN+rVV10 relaxation of a molecule in the DFT code, with the learned potential PET-MAD choosing the steps, 2 runs (3 to 5 atoms): 20 to 39 s each on 8 vCPUs (AMD EPYC, Intel Xeon).", "r²SCAN+rVV10 single point of a molecule in the DFT code, with a search for lower electronic states, 2 runs (3 to 5 atoms): 20 to 31 s each on 8 vCPUs (AMD EPYC, Intel Xeon).", "search for the step's paths with the learned potential PET-MAD and D3(BJ), 2 runs (106 atoms): 3,384 to 3,561 s each on 32 vCPUs (AMD EPYC).", "first guesses at the step's saddles with the learned potential PET-MAD and D3(BJ), 2 runs (106 atoms): 560 to 562 s each on 16 vCPUs (AMD EPYC).", "searches for saddles and their ends with a learned potential, and not DFT, 6 runs (106 atoms): 43 to 308 s each on one shared H100.", "turning groups about their bonds, with no energies, 2 runs: 2 s each on 4 vCPUs (AMD EPYC).", "checks of the proposed structures with the learned potential PET-MAD and D3(BJ), 2 runs (106 atoms): 186 to 197 s each on 8 vCPUs (AMD EPYC).", "r²SCAN+rVV10 search for saddles and their ends in the DFT code, with the learned potential PET-MAD choosing the steps, 2 runs (106 atoms): 979 to 1,044 s each on 32 vCPUs (AMD EPYC).", "rev-vdW-DF2 single point of a molecule in the DFT code, with a search for lower electronic states, 2 runs (3 to 5 atoms): 15 to 24 s each on 8 vCPUs (AMD EPYC, Intel Xeon).", "optB88-vdW single point of a molecule in the DFT code, with a search for lower electronic states, 2 runs (3 to 5 atoms): 12 to 26 s each on 8 vCPUs (AMD EPYC, Intel Xeon).", "HSE06-D3(BJ) single point of a molecule in the DFT code, with a search for lower electronic states, 2 runs (3 to 5 atoms): 14 to 30 s each on 8 vCPUs (AMD EPYC, Intel Xeon).", "ωB97M-V single point of a molecule in the DFT code, with a search for lower electronic states, 2 runs (3 to 5 atoms): 33 to 87 s each on 8 vCPUs (AMD EPYC, Intel Xeon).", "rev-vdW-DF2 single point, with a search for lower electronic states, 4 runs (101 to 106 atoms): 26 to 141 s each on 16 vCPUs (AMD EPYC, Intel Xeon).", "optB88-vdW single point, with a search for lower electronic states, 4 runs (101 to 106 atoms): 31 to 154 s each on 16 vCPUs (AMD EPYC, Intel Xeon).", "HSE06-D3(BJ) single point, with a search for lower electronic states (101 atoms): 13 s on one H200.", "ωB97M-V single point, with a search for lower electronic states (101 atoms): 24 s on one H200.", "rev-vdW-DF2 single points on 6 structures in the DFT code, with a search for lower electronic states (106 atoms): 1,367 s on 16 vCPUs (Intel Xeon).", "optB88-vdW single points on 6 structures in the DFT code, with a search for lower electronic states (106 atoms): 189 s on 16 vCPUs (AMD EPYC).", "HSE06-D3(BJ) single points on 6 structures in the DFT code, with a search for lower electronic states (106 atoms): 123 s on one H100.", "ωB97M-V single points on 6 structures in the DFT code, with a search for lower electronic states (106 atoms): 187 s on one H100.", "HSE06-D3(BJ) single point, with a search for lower electronic states, 2 runs (106 atoms): 17 s each on one H100.", "ωB97M-V single point, with a search for lower electronic states, 2 runs (106 atoms): 26 to 42 s each on one H100.", "rev-vdW-DF2 single points on 3 structures in the DFT code, with a search for lower electronic states (106 atoms): 181 s on 16 vCPUs (Intel Xeon).", "optB88-vdW single points on 3 structures in the DFT code, with a search for lower electronic states (106 atoms): 118 s on 16 vCPUs (AMD EPYC).", "HSE06-D3(BJ) single points on 3 structures in the DFT code, with a search for lower electronic states (106 atoms): 60 s on one H100.", "ωB97M-V single points on 3 structures in the DFT code, with a search for lower electronic states (106 atoms): 79 s on one H100.", "r²SCAN+rVV10 force constants by finite differences in the DFT code, 13 runs (101 to 106 atoms): 127 to 951 s each on 16 vCPUs (AMD EPYC, Intel Xeon).", "r²SCAN+rVV10 force constants by finite differences in the DFT code, 2 runs (3 to 5 atoms): 75 to 179 s each on 8 vCPUs (AMD EPYC, Intel Xeon).", "HSE06-D3(BJ) single point, with a search for lower electronic states (103 atoms): 156 s on 16 vCPUs (AMD EPYC).", "ωB97M-V single point, with a search for lower electronic states (103 atoms): 374 s on 16 vCPUs (AMD EPYC)."]}